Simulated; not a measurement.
{"property": "binding energies and charge levels of a defect pair", "host": "Hf₀.₅Zr₀.₅O₂ in hafnia's polar orthorhombic form, with Hf and Zr in alternate (001) planes", "formula": "HfZrO4", "space_group": "Pc", "defect": "Ta on a site of Hf next to Y on a site of Zr", "symbol": "Ta_Hf–Y_Zr", "method": "The defects' values and the gaps are calculated by DFT, and not measured. The main ones are the hybrid HSE06's, with PBE0's and r²SCAN's beside them where those were obtained. The program is the DFT code, a plane-wave PAW code, at 420 eV, with one mean-value k-point in each supercell. In every functional the cell is held at r²SCAN's lattice, and the host's sites and the distances between them are r²SCAN's. At each charge r²SCAN relaxed many starts in the small cell (sites, bonds made or broken, spins and random moves), and the best of those in the main cell. HSE06 then relaxed the best few at the charges that might be stable, with further starts where a carrier might settle on one atom. PBE0, whose gap is wider, relaxed HSE06's lowest states again. Charged cells have Kumagai and Oba's correction (Phys. Rev. B 89, 195205), by our own code, with the static permittivity. Band edges are the perfect crystal's in the same functional, a hybrid's from a coarse mesh plus r²SCAN's change to a fine one, and they aren't shifted to the measured gap. As a check of the size, r²SCAN's lowest structures were relaxed again in the large cell. There is no spin–orbit coupling, dispersion term or vibrational energy. Each run's spin is collinear and fixed. Open shells with no net spin were tried only on dangling bonds in a covalent crystal, or where some moments had turned over by themselves. Holes on separate anions were mostly tried only with parallel spins, so their net spin is undecided.", "known_error": "Against 60 measured levels of pairs, most of them in Si and none a deep one in an oxide, this method's HSE06 missed by 0.09 eV on average and by at most 0.42, so close levels or spins may be in the wrong order, and 14 of the 60 came out metastable or at or beyond a band's edge. Against 18 measured binding energies HSE06 missed by 0.21 eV on average and by at most 0.74, nearly always binding too strongly. Other functionals' values weren't checked against measurements. Levels in wide-gap oxides and nitrides are probably less sure, since they move with the share of exact exchange. The large cell moved about 95% of r²SCAN's levels and bindings by 0.09 eV or less, though it tends to move a layered host's further. Searching 61 defects again, with three times the random moves, found a lower state in HSE06 for 5 of them, by 0.2 to 0.5 eV, and at 7 of 183 stable charges.", "definitions": "The two parts are nearest neighbours of their kinds of site, and an interstitial lies beside its partner or on an atom beside it. A binding energy is the separate parts' energy less the pair's, so it's positive where they attract. At a fixed charge the parts share it in the cheapest way that their counted states allow, which may leave a hole (h⁺) or an electron (e⁻) to the crystal. At a given Fermi level each has its own stable charge, and electrons come and go at that level. A neutral defect is the lowest of its neutral state and its charged ones with their carriers given to the crystal, at the band's edge or self-trapped. Each charge has the lowest sites, shape and spin that were found for it, so a level may join states on unlike sites. Levels are thermodynamic. Stable charges, structures and unlabelled values are HSE06's. A level at or just beyond an edge is of a localised state, and may lie inside the real gap, above all where HSE06's is too narrow. Another functional's values are for the same charges, from its own valence band, and may lie outside its own gap. They're left out where no such state was obtained in it, or its lowest isn't counted. A state isn't counted if a carrier has over 30% of its weight spread on the far half of the atoms, so shallow, hydrogen-like levels are missing, and such a donor or acceptor shows as charged across the gap. Nor is one in which the host breaks down at an extreme charge, by joining its anions with more holes than the parts bring or by further atoms leaving their sites, though most that have a milder charge's shape do count, as do most pairs with v_O at +2. Such states weren't searched in full. A state's energy is its cell's less the perfect cell's, with its electrons exchanged at the valence band's top and no reservoir for its atoms. Its nearest atoms are in Å from its middle. An atom's moment is the spin in its share of the cell, which can be a neighbour's dangling bond's. A small v is a vacancy.", "notes_with_values_in_HSE06_unless_they_name_another_method": ["At charges of +5 and above the search is much less sure in this polar host. In HSE06, like defects in polar HfO₂ and Hf₀.₅Zr₀.₅O₂ differed there by up to 2 eV.", "Some of these results are doubtful; see the notes after them."], "band_gap_eV": {"HSE06": 5.58, "PBE0": 6.35, "r2SCAN": 4.47}, "binding_energies": {"at_fixed_charge": [{"reaction": "Ta_Hf(+1) + Y_Zr(0) → Ta_Hf–Y_Zr(+1)", "binding_eV": {"HSE06": 0.14, "PBE0": 0.14, "r2SCAN": 0.14, "r2SCAN_in_the_large_cell": 0.14}}, {"reaction": "Ta_Hf(+1) + Y_Zr(-1) → Ta_Hf–Y_Zr(0)", "binding_eV": {"HSE06": 0.26, "PBE0": 0.26, "r2SCAN": 0.25, "r2SCAN_in_the_large_cell": 0.25}}, {"reaction": "Ta_Hf(0) + Y_Zr(-1) → Ta_Hf–Y_Zr(-1)", "binding_eV": {"HSE06": 0.13, "PBE0": 0.13, "r2SCAN": 0.13, "r2SCAN_in_the_large_cell": 0.13}}, {"reaction": "Ta_Hf(-2) + Y_Zr(-1) → Ta_Hf–Y_Zr(-3)", "binding_eV": {"HSE06": -0.04, "PBE0": -0.04, "r2SCAN": -0.04, "r2SCAN_in_the_large_cell": -0.06}}, {"reaction": "Ta_Hf(-3) + Y_Zr(-1) → Ta_Hf–Y_Zr(-4)", "binding_eV": {"HSE06": -0.29, "PBE0": -0.29, "r2SCAN": -0.27, "r2SCAN_in_the_large_cell": -0.32}}, {"reaction": "Ta_Hf(-4) + Y_Zr(-1) → Ta_Hf–Y_Zr(-5)", "binding_eV": {"HSE06": -0.37, "PBE0": -0.37, "r2SCAN": -0.34, "r2SCAN_in_the_large_cell": -0.44}}], "by_fermi_level_in_HSE06": [{"fermi_level": "the host's own trapped hole's", "reaction": "Ta_Hf(+1) + Y_Zr(+1) + e⁻ → Ta_Hf–Y_Zr(+1)", "binding_eV": {"HSE06": 0.06}}, {"fermi_level": "mid-gap", "reaction": "Ta_Hf(+1) + Y_Zr(-1) → Ta_Hf–Y_Zr(0)", "binding_eV": {"HSE06": 0.26}}, {"fermi_level": "the conduction band's bottom", "reaction": "Ta_Hf(-4) + Y_Zr(-1) → Ta_Hf–Y_Zr(-5)", "binding_eV": {"HSE06": -0.37}}], "between_neutral_defects_in_HSE06": {"binding_eV": {"HSE06": 4.31}, "with_their_carriers_in_the_crystal": []}}, "stable_charges_in_HSE06": [1, 0, -1, -3, -4, -5], "charge_transition_levels": [{"transition": "(+1/0)", "above_valence_band_eV": {"HSE06": 0.47, "PBE0": 0.85, "r2SCAN": -0.08, "r2SCAN_in_the_large_cell": -0.08}, "below_conduction_band_in_HSE06_eV": 5.11}, {"transition": "(0/-1)", "above_valence_band_eV": {"HSE06": 4.77, "PBE0": 5.16, "r2SCAN": 4.05, "r2SCAN_in_the_large_cell": 4.06}, "below_conduction_band_in_HSE06_eV": 0.82}, {"transition": "(-1/-3)", "above_valence_band_eV": {"HSE06": 5.24, "PBE0": 5.64, "r2SCAN": 4.41, "r2SCAN_in_the_large_cell": 4.4}, "below_conduction_band_in_HSE06_eV": 0.35}, {"transition": "(-3/-4)", "above_valence_band_eV": {"HSE06": 5.3, "PBE0": 5.7, "r2SCAN": 4.49, "r2SCAN_in_the_large_cell": 4.52}, "below_conduction_band_in_HSE06_eV": 0.28}, {"transition": "(-4/-5)", "above_valence_band_eV": {"HSE06": 5.51, "PBE0": 5.91, "r2SCAN": 4.71, "r2SCAN_in_the_large_cell": 4.79}, "below_conduction_band_in_HSE06_eV": 0.07}], "levels_of_metastable_charges_between": [{"transition": "(-1/-2)", "above_valence_band_eV": {"HSE06": 5.32, "r2SCAN": 4.46}, "below_conduction_band_in_HSE06_eV": 0.26}, {"transition": "(-2/-3)", "above_valence_band_eV": {"HSE06": 5.15, "r2SCAN": 4.36}, "below_conduction_band_in_HSE06_eV": 0.43}], "parts_alone": {"Ta_Hf": {"stable_charges_in_HSE06": [1, 0, -1, -3, -4], "charge_transition_levels": [{"transition": "(+1/0)", "above_valence_band_eV": {"HSE06": 4.64, "PBE0": 5.03, "r2SCAN": 3.94, "r2SCAN_in_the_large_cell": 3.94}, "below_conduction_band_in_HSE06_eV": 0.94}, {"transition": "(0/-1)", "above_valence_band_eV": {"HSE06": 5.07, "PBE0": 5.48, "r2SCAN": 4.22, "r2SCAN_in_the_large_cell": 4.22}, "below_conduction_band_in_HSE06_eV": 0.51}, {"transition": "(-1/-3)", "above_valence_band_eV": {"HSE06": 5.14, "PBE0": 5.54, "r2SCAN": 4.35, "r2SCAN_in_the_large_cell": 4.33}, "below_conduction_band_in_HSE06_eV": 0.44}, {"transition": "(-3/-4)", "above_valence_band_eV": {"HSE06": 5.43, "PBE0": 5.83, "r2SCAN": 4.63, "r2SCAN_in_the_large_cell": 4.66}, "below_conduction_band_in_HSE06_eV": 0.15}], "levels_of_metastable_charges_between": [{"transition": "(-1/-2)", "above_valence_band_eV": {"HSE06": 5.23, "PBE0": 5.63, "r2SCAN": 4.44, "r2SCAN_in_the_large_cell": 4.39}, "below_conduction_band_in_HSE06_eV": 0.35}, {"transition": "(-2/-3)", "above_valence_band_eV": {"HSE06": 5.06, "PBE0": 5.45, "r2SCAN": 4.26, "r2SCAN_in_the_large_cell": 4.26}, "below_conduction_band_in_HSE06_eV": 0.53}]}, "Y_Zr": {"stable_charges_in_HSE06": [1, 0, -1], "charge_transition_levels": [{"transition": "(+1/0)", "above_valence_band_eV": {"HSE06": 0.42, "PBE0": 0.8, "r2SCAN": -0.14, "r2SCAN_in_the_large_cell": -0.11}, "below_conduction_band_in_HSE06_eV": 5.16}, {"transition": "(0/-1)", "above_valence_band_eV": {"HSE06": 0.58, "PBE0": 0.96, "r2SCAN": 0.02, "r2SCAN_in_the_large_cell": 0.03}, "below_conduction_band_in_HSE06_eV": 5.0}]}}, "states": [{"method": "HSE06", "charge": 1, "stable_for_fermi_levels_eV": [0.0, 0.47], "net_spin_μB": 1, "structure": "One Ta lies on a 7-fold site of Hf, with 7 O at 1.92 to 2.25 Å. One Y lies on a 7-fold site of Zr, with 8 O at 2.18 to 3.02 Å. Those two atoms are 3.70 Å apart. Its largest moments, in μB, are 0.67 on O and 0.25 on O.", "energy_eV": {"HSE06": 6125.29}, "of_which_Kumagai_Oba_correction_eV": -0.008, "nearest_atoms": ["Ta 0.15 -1.35 -1.26", "Y -0.15 1.35 1.26", "O -0.71 0.23 -1.94", "O 0.67 -0.48 0.40", "O 1.12 -2.64 -2.48", "O -1.17 -2.33 -0.05", "O 1.85 -0.35 -1.94", "O 1.23 2.41 2.62", "O -1.43 -2.31 -2.50", "O 1.40 -2.75 -0.01", "O -1.31 2.79 -0.03", "O -2.02 0.30 0.49", "O 1.45 2.42 -0.02", "O -1.47 2.72 2.62", "O -0.93 0.20 3.19", "O -3.27 -0.29 3.10"], "next_state_found": {"method": "HSE06", "higher_by_eV": {"HSE06": 0.14}, "net_spin_μB": 1, "structure": "One Ta lies on a 7-fold site of Hf, with 7 O at 1.92 to 2.25 Å. One Y lies on a 7-fold site of Zr, with 7 O at 2.20 to 2.33 Å. Those two atoms are 3.72 Å apart. Its largest moments, in μB, are 0.74 on O and 0.15 on O."}}, {"method": "HSE06", "charge": 0, "stable_for_fermi_levels_eV": [0.47, 4.77], "net_spin_μB": 0, "structure": "One Ta lies on a 7-fold site of Hf, with 7 O at 1.92 to 2.25 Å. One Y lies on a 7-fold site of Zr, with 8 O at 2.19 to 3.05 Å. Those two atoms are 3.73 Å apart.", "energy_eV": {"HSE06": 6125.76}, "of_which_Kumagai_Oba_correction_eV": 0, "nearest_atoms": ["Ta 0.16 -1.33 -1.29", "Y -0.16 1.33 1.29", "O -0.71 0.23 -1.97", "O 0.68 -0.46 0.37", "O 1.12 -2.63 -2.52", "O -1.16 -2.32 -0.08", "O 1.85 -0.35 -1.98", "O 1.25 2.44 2.59", "O -1.43 -2.30 -2.54", "O 1.40 -2.74 -0.05", "O -0.82 0.32 3.21", "O -2.04 0.32 0.49", "O -1.31 2.79 -0.06", "O -1.48 2.76 2.59", "O 1.45 2.43 -0.05"], "next_state_found": {"method": "HSE06", "higher_by_eV": {"HSE06": 0.02}, "net_spin_μB": 0, "structure": "One Ta lies on a 7-fold site of Hf, with 7 O at 1.93 to 2.23 Å. One Y lies on a 7-fold site of Zr, with 8 O at 2.15 to 3.07 Å. Those two atoms are 3.44 Å apart."}}, {"method": "HSE06", "charge": -1, "stable_for_fermi_levels_eV": [4.77, 5.24], "net_spin_μB": 1, "structure": "One Ta lies on a 7-fold site of Hf, with 7 O at 1.95 to 2.29 Å. One Y lies on a 7-fold site of Zr, with 7 O at 2.19 to 2.36 Å. Those two atoms are 3.71 Å apart. Its largest moments, in μB, are 0.67 on Ta.", "energy_eV": {"HSE06": 6130.528}, "of_which_Kumagai_Oba_correction_eV": 0.137, "nearest_atoms": ["Ta 0.18 -1.34 -1.28", "Y -0.18 1.34 1.28", "O 0.67 -0.48 0.41", "O -0.76 0.31 -2.03", "O 1.16 -2.66 -2.56", "O 1.84 -0.28 -2.08", "O -1.26 -2.32 -0.03", "O 1.24 2.44 2.57", "O 1.37 -2.80 -0.02", "O -0.82 0.32 3.20", "O -2.05 0.33 0.48", "O -1.32 2.79 -0.07", "O -1.45 -2.32 -2.56", "O -1.49 2.77 2.57", "O 1.44 2.43 -0.07"], "next_state_found": {"method": "HSE06", "higher_by_eV": {"HSE06": 0.07}, "net_spin_μB": 1, "structure": "One Y lies on a 7-fold site of Zr, with 7 O at 2.15 to 2.38 Å. One Ta lies on a 7-fold site of Hf, with 7 O at 1.96 to 2.28 Å. Those two atoms are 3.66 Å apart. Its largest moments, in μB, are 0.66 on Ta."}}, {"method": "HSE06", "charge": -2, "stable_for_fermi_levels_eV": null, "net_spin_μB": 0, "structure": "One Ta lies 0.41 Å from a 7-fold site of Hf, with 6 O at 2.01 to 2.21 Å. One Y lies on a 7-fold site of Zr, with 8 O at 2.14 to 2.68 Å. Those two atoms are 3.68 Å apart.", "energy_eV": {"HSE06": 6135.85}, "of_which_Kumagai_Oba_correction_eV": 0.387}, {"method": "HSE06", "charge": -3, "stable_for_fermi_levels_eV": [5.24, 5.3], "net_spin_μB": 1, "structure": "One Ta lies 0.53 Å from a 7-fold site of Hf, with 6 O at 2.02 to 2.38 Å. One Y lies on a 7-fold site of Zr, with 8 O at 2.15 to 2.55 Å. Those two atoms are 3.59 Å apart. Its largest moments, in μB, are 0.56 on Ta.", "energy_eV": {"HSE06": 6141.001}, "of_which_Kumagai_Oba_correction_eV": 0.774, "nearest_atoms": ["Ta 0.32 -1.17 1.32", "Y -0.32 1.17 -1.32", "O -0.98 0.25 0.72", "O 1.46 -0.16 -0.09", "O 0.24 -0.55 3.30", "O 0.50 -0.49 -2.41", "O 1.09 -2.87 2.41", "O 0.97 -2.66 -0.12", "O 1.00 2.41 -0.05", "O -2.24 0.23 -2.18", "O -1.72 2.65 -0.10", "O -1.49 -2.34 2.33", "O -1.52 2.69 -2.73", "O 1.24 2.35 -2.71", "Zr 2.16 -1.39 3.62"], "next_state_found": {"method": "HSE06", "higher_by_eV": {"HSE06": 0.28}, "net_spin_μB": 1, "structure": "One Ta lies 0.72 Å from a 7-fold site of Hf, with 6 O at 2.00 to 2.76 Å. One Y lies on a 7-fold site of Zr, with 8 O at 2.16 to 3.03 Å. Those two atoms are 3.49 Å apart. Of the host's other atoms, these have drawn together: O–Hf from 3.45 to 2.54 Å. Its largest moments, in μB, are 0.53 on Ta."}}, {"method": "HSE06", "charge": -4, "stable_for_fermi_levels_eV": [5.3, 5.51], "net_spin_μB": 0, "structure": "One Ta lies 0.70 Å from a 7-fold site of Hf, with 5 O at 2.01 to 2.23 Å. One Y lies on a 7-fold site of Zr, with 8 O at 2.17 to 2.98 Å. Those two atoms are 3.49 Å apart. Of the host's other atoms, these have drawn together: O–Hf from 3.45 to 2.52 Å.", "energy_eV": {"HSE06": 6146.305}, "of_which_Kumagai_Oba_correction_eV": 1.295, "nearest_atoms": ["Ta 0.25 1.40 -1.02", "Y -0.25 -1.40 1.02", "O 1.62 1.91 -2.40", "O -0.91 2.51 -2.30", "O 0.30 1.53 1.08", "O 1.33 -0.32 -0.34", "O 0.61 -3.25 0.29", "O 1.24 -0.49 2.39", "O -1.40 0.06 -0.32", "O -2.10 -2.50 0.28", "O -1.58 -0.05 2.36", "O -0.86 -2.46 3.02", "O 1.26 -0.65 -2.90", "O -2.07 2.65 0.36"], "next_state_found": {"method": "HSE06", "higher_by_eV": {"HSE06": 0.34}, "net_spin_μB": 0, "structure": "One Y lies on a 7-fold site of Zr, with 8 O at 2.15 to 3.05 Å. One Ta lies 0.64 Å from a 7-fold site of Hf, with 6 O at 1.98 to 2.61 Å and 1 Hf at 2.88 Å. Those two atoms are 3.57 Å apart. Of the host's other atoms, these have drawn together: Zr–O from 3.23 to 2.60 Å and O–Hf from 3.45 to 2.66 Å."}}, {"method": "HSE06", "charge": -5, "stable_for_fermi_levels_eV": [5.51, 5.58], "net_spin_μB": 1, "structure": "One Ta lies 0.65 Å from a 7-fold site of Hf, with 6 O at 2.08 to 2.75 Å. One Y lies on a 7-fold site of Zr, with 8 O at 2.18 to 3.00 Å. Those two atoms are 3.52 Å apart. Of the host's other atoms, these have drawn together: O–Hf from 3.45 to 2.65 Å. Its largest moments, in μB, are 0.59 on Ta.", "energy_eV": {"HSE06": 6151.82}, "of_which_Kumagai_Oba_correction_eV": 1.835, "nearest_atoms": ["Ta 0.28 1.38 -1.05", "Y -0.28 -1.38 1.05", "O -0.92 2.29 -2.49", "O 1.64 2.02 -2.49", "O 0.31 1.56 1.04", "O 1.30 -0.37 -0.26", "O 0.59 -3.25 0.35", "O 1.22 -0.48 2.42", "O -2.12 -2.50 0.34", "O -1.58 -0.06 2.43", "O -1.50 0.10 -0.26", "O -0.86 -2.45 3.09", "O 1.18 -0.53 -2.81"], "next_state_found": {"method": "HSE06", "higher_by_eV": {"HSE06": 0.07}, "net_spin_μB": 1, "structure": "One Ta lies 0.58 Å from a 7-fold site of Hf, with 6 O at 2.10 to 2.52 Å. One Y lies on a 7-fold site of Zr, with 7 O at 2.15 to 2.35 Å. Those two atoms are 3.92 Å apart. Of the host's other atoms, these have drawn together: O–Zr from 3.23 to 2.68 Å, Zr–O from 3.23 to 2.66 Å and O–Hf from 3.45 to 2.69 Å. Its largest moments, in μB, are 0.66 on Ta."}}, {"method": "HSE06", "charge": -6, "stable_for_fermi_levels_eV": null, "net_spin_μB": 0, "structure": "One Ta lies 0.68 Å from a 7-fold site of Hf, with 5 O at 2.07 to 2.29 Å. One Y lies on a 7-fold site of Zr, with 7 O at 2.19 to 2.37 Å. Those two atoms are 3.70 Å apart. Of the host's other atoms, these have drawn together: Zr–O from 3.53 to 2.85 Å, O–Hf from 3.45 to 2.55 Å and O–Hf from 3.45 to 2.66 Å.", "energy_eV": {"HSE06": 6157.421}, "of_which_Kumagai_Oba_correction_eV": 2.505}, {"method": "HSE06", "charge": -7, "stable_for_fermi_levels_eV": null, "net_spin_μB": 1, "structure": "One Ta lies 0.75 Å from a 7-fold site of Hf, with 5 O at 2.06 to 2.26 Å. One Y lies on a 7-fold site of Zr, with 8 O at 2.18 to 2.96 Å. Those two atoms are 3.50 Å apart. Of the host's other atoms, these have drawn together: O–Hf from 3.45 to 2.49 Å and O–Hf from 3.45 to 2.45 Å. Of the host's other atoms, these have drawn apart: Hf–O from 2.25 to 3.07 Å. Its largest moments, in μB, are 0.37 on Zr and 0.23 on Hf.", "energy_eV": {"HSE06": 6163.433}, "of_which_Kumagai_Oba_correction_eV": 3.336}, {"method": "HSE06", "charge": -8, "stable_for_fermi_levels_eV": null, "net_spin_μB": 0, "structure": "One Ta lies 0.74 Å from a 7-fold site of Hf, with 5 O at 2.08 to 2.27 Å. One Y lies on a 7-fold site of Zr, with 8 O at 2.18 to 2.95 Å. Those two atoms are 3.50 Å apart. Of the host's other atoms, these have drawn together: Zr–O from 3.23 to 2.67 Å, O–Hf from 3.45 to 2.52 Å, Zr–Hf from 3.72 to 3.12 Å and O–Hf from 3.45 to 2.48 Å. Of the host's other atoms, these have drawn apart: Hf–O from 2.25 to 3.13 Å.", "energy_eV": {"HSE06": 6169.388}, "of_which_Kumagai_Oba_correction_eV": 4.285}], "search": {"charges_tried": [-8, -7, -6, -5, -4, -3, -2, -1, 0, 1, 2, 3], "r2SCAN_relaxations_in_the_small_cell": 656, "r2SCAN_relaxations_in_the_main_cell": 73, "HSE06_relaxations": 40}, "host_crystal": {"lattice": "relaxed in r²SCAN", "primitive_cell_Å": ["0.0000 5.0513 0.0000", "-0.0078 0.0000 5.0786", "5.2656 0.0000 -0.0080"], "atoms_Å": ["Hf 0.1747 1.1744 0.0010", "Zr 5.1052 3.8692 2.5347", "Zr 2.4724 1.1821 2.5387", "Hf 2.8075 3.8769 -0.0031", "O 0.6838 2.1651 1.8207", "O 4.5383 2.8609 4.3656", "O 1.9054 2.1904 4.3696", "O 3.3166 2.8862 1.8166", "O 1.2180 4.8622 3.8199", "O 4.0558 0.1906 1.2611", "O 1.4230 4.8608 1.2651", "O 3.8508 0.1891 3.8159"], "static_permittivity_in_r2SCAN_xx_yy_zz": [20.5, 25.8, 24.5], "supercells": {"small": {"atoms": 96, "nearest_image_Å": 10.5}, "main": {"atoms": 144, "nearest_image_Å": 12.5, "matrix": [[-2, 1, -1], [1, -2, -1], [-1, -2, 1]], "k_point": [0.188, 0.187, -0.25]}, "large": {"atoms": 312, "nearest_image_Å": 16}}}, "notes_on_the_results": {"notes_with_values_in_HSE06_unless_they_name_another_method": ["Ta_Hf–Y_Zr(-3) has more electrons than such parts usually hold, near the conduction band, so some may be the host's own.", "Ta_Hf–Y_Zr(-4) has more electrons than such parts usually hold, near the conduction band, so some may be the host's own.", "Ta_Hf–Y_Zr(-5) has more electrons than such parts usually hold, near the conduction band, so some may be the host's own.", "Ta_Hf–Y_Zr(-5) fits a point charge poorly, so its correction may be off by 0.2 eV, by a rough estimate.", "Ta_Hf–Y_Zr(+2) has a state in which atoms of the host have joined or left their sites to take the further holes, which isn't counted. It would lie under the less positive charges for a Fermi level below 0.66 eV.", "Ta_Hf(-3) has more electrons than such parts usually hold, near the conduction band, so some may be the host's own.", "Ta_Hf(-4) has more electrons than such parts usually hold, near the conduction band, so some may be the host's own.", "Y_Zr(+1) has a state in which atoms of the host have joined or left their sites to take the further holes, which isn't counted. It would lie under the less positive charges for a Fermi level below 0.84 eV. The state that is given lies 0.67 eV above it.", "Y_Zr(+2) has a state in which atoms of the host have joined or left their sites to take the further holes, which isn't counted. It would lie under the less positive charges for a Fermi level below 0.69 eV.", "In HSE06 the host traps a hole by itself, 0.34 eV from the band's edge, so a further one that a defect holds no more than 0.05 eV deeper isn't counted."]}, "run_times": ["search of many r²SCAN relaxations, four at a time, in the small cell, 15 runs (96 atoms): 1,241 to 4,729 s each on 16 vCPUs (AMD EPYC).", "r²SCAN relaxation, in the main cell, 74 runs: 67 to 529 s each on 8 vCPUs (AMD EPYC, Intel Xeon).", "HSE06 band edges, in the primitive cell (12 atoms): 27 s on 32 vCPUs (AMD EPYC).", "r²SCAN band edges, in the primitive cell, 2 runs (12 atoms): 9 to 48 s each on 32 vCPUs (AMD EPYC).", "HSE06 relaxation, in the main cell, 41 runs: 7 to 40 s each on one H100.", "r²SCAN relaxation, in the large cell: 78 s on 32 vCPUs (AMD EPYC).", "r²SCAN relaxation, in the large cell, 9 runs: 7 to 20 s each on one H100.", "PBE0 relaxation, in the main cell, 10 runs: 6 to 15 s each on one H100.", "PBE0 band edges, in the primitive cell (12 atoms): 24 s on 32 vCPUs (AMD EPYC)."]}